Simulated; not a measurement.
{"formula": "AuI", "space_group": "P4_2/ncm", "property": "relaxed structure and ground state", "method": {"name": "BLYP", "program": "dft", "in_general": "The crystal is relaxed with density functional theory in a plane-wave PAW code, using BLYP, a GGA functional, with spin. DFT starts from a learned potential's guess (PET-MAD or PET-OMat) where that lies near the starting structure, and from the starting structure too where the guess goes far. A few collinear magnetic orders are tried wherever a moment survives, and the relaxation keeps the starting symmetry unless such an order lowers it. All this is at 0 K, for perfectly ordered crystals, without zero-point energy, spin–orbit coupling, a Hubbard U or long-range dispersion forces.", "caveats": ["Spin–orbit coupling, which is left out, may narrow this gap. In our tests on 207 iodides, pooled over methods from PBE and r²SCAN to hybrids and G₀W₀, it took 0.2 eV off the gap in the median, and up to 0.5."]}, "caution": "Some of these results are doubtful; see the notes after them.", "structure": {"origin_choice": 2, "cell": {"a": 5.676, "c": 22.994}, "sites": [["Au", "4c", 0, 0, 0.5], ["I", "4e", 0.25, 0.25, 0.074]], "relaxed_in": "BLYP", "starting_structure": "a measured one from the Crystallography Open Database", "before_relaxation": {"space_group": "P4_2/ncm", "origin_choice": 2, "cell": {"a": 4.35, "c": 13.73}, "sites": [["Au", "4c", 0, 0, 0.5], ["I", "4e", 0.25, 0.25, 0.153]]}}, "values": {"volume_Å3_per_atom": 92.6, "density_g_per_cm3": 2.9, "formation_energy_eV_per_atom": -0.226, "band_gap_eV": 2.81, "least_direct_gap_eV": 2.81, "magnetic_order": "none"}, "measured": ["The calculation began from the structure of COD 9008986 (Wyckoff, Crystal Structures, volume 1, 1963)."], "notes_on_the_results": {"notes": ["Relaxed AuI: space group P4_2/ncm, 8 atoms in the primitive cell, 92.60 Å³ per atom, 2.90 g/cm³", "Neighbours: Au has 2 I at 2.63 Å (180° apart). I has 2 Au at 2.63 Å (99° apart).", "The strongest bonds, judged by their lengths, form chains, and the shortest contact between those is Au–Au at 4.01 Å.", "DFT ends in this structure from a learned potential's guess, which lay near the starting structure.", "Formation energy: −0.226 eV per atom, from fcc Au (space group Fm-3m) and solid I₂ (space group Cmce).", "Magnetism: no moments survive from a start with parallel spins.", "Band gap (BLYP): 2.81 eV, direct, at Γ. Spin–orbit coupling, which is left out, may narrow this gap. In our tests on 207 iodides, pooled over methods from PBE and r²SCAN to hybrids and G₀W₀, it took 0.2 eV off the gap in the median, and up to 0.5."], "on_the_method": {"caveats": ["Its layers, chains or molecules are all but unbound in this functional, so its volume probably depends on where the relaxation stopped."]}}, "run_times": {"this_calculation": ["BLYP single point (8 atoms, 32 k-points, spin-polarised): 11 s on 4 vCPUs (AMD EPYC).", "BLYP relaxation, 3 runs (8 atoms): from 10 s (16 k-points, cell with vacuum, 2 steps) to 77 s (32 k-points, 26 steps) on 4 vCPUs (AMD EPYC), summing to 1.7 min.", "BLYP single point with band energies, 6 runs (8 atoms, 16 k-points, cell with vacuum): from 10 s (bands at 10 k-points) to 18 s (bands at 29 k-points) on 4 vCPUs (AMD EPYC), summing to 74 s.", "Together these used 12 vCPU-minutes."]}}